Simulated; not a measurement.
{"formula": "Ta4VW3", "space_group": "Pmmm", "property": "plasma frequency and Fermi velocity", "method": {"name": "r²SCAN", "program": "The DFT code and BoltzTraP2 26.3.1", "known_error": "In our tests on 28 metals, its plasma frequencies missed the measured ones by 13% in the median and were mostly too high, most of all in the magnets Fe and FeSn, at 1.7 and 2.6 times the measured."}, "notes": ["BoltzTraP2 interpolated the bands from 908 irreducible k-points. The sums over the Fermi surface are at 300 K, without spin–orbit coupling. The plasma frequency is Drude's, unscreened. All electrons are taken to have one mean free path λ, which isn't calculated. Correlations that make electrons heavier are left out.", "These are the figures of the magnetic order that is given, and can change much with that order.", "The remaining notes are on the crystal's structure and ground state.", "A non-collinear magnetic order, of which none was calculated, may be lower.", "r²SCAN can give a metal moments that are too large, or that the real one lacks, and can choose the wrong order."], "values": {"plasma_frequency_eV": 5.02, "rms_fermi_velocity_1e5_m_per_s": 4.51, "resistivity_times_mean_free_path_1e-16_ohm_m2": 9.74, "lowest_plasma_frequency_eV": 3.99, "highest_plasma_frequency_eV": 6.02, "resistivity_times_mean_free_path_along_best_axis_1e-16_ohm_m2": 7.09, "resistivity_times_mean_free_path_along_worst_axis_1e-16_ohm_m2": 16.0}, "structure": {"cell": {"a": 3.222, "b": 4.546, "c": 9.112}, "sites": [["Ta", "1a", 0, 0, 0], ["Ta", "1c", 0, 0, 0.5], ["Ta", "2r", 0, 0.5, 0.2504], ["V", "1f", 0.5, 0.5, 0], ["W", "1h", 0.5, 0.5, 0.5], ["W", "2s", 0.5, 0, 0.2461]], "relaxed_in": "r²SCAN", "starting_structure": "a calculated one from the Alexandria database"}, "ground_state": {"method": "r²SCAN", "program": "dft", "energy_above_hull_meV_per_atom": 33, "magnetic_order": "antiferromagnetic"}, "notes_on_the_results": {"notes": ["The plasma frequency is 6.02 eV along a, 4.84 along b and 3.99 along c, with a root mean square of 5.02. On their own k-mesh, these sums have 0.79 states per eV and atom at the Fermi level.", "The resistivity times λ is 7.09 × 10⁻¹⁶ Ω m² along a, 9.56 along b and 16.0 along c, with a harmonic mean of 9.74."]}, "run_times": {"this_property": ["r²SCAN single point with band energies, 9 runs (16 atoms, 384 k-points, spin-polarised): from 55 s (bands at 303 k-points) to 1.8 min (bands at 320 k-points) on 16 vCPUs (AMD EPYC), summing to 11 min.", "BoltzTraP2, band interpolation and Boltzmann transport, 4 runs (16 atoms, 30 bands): from 6 s (56 irreducible k-points) to 12 s (908 irreducible k-points) on 4 vCPUs (AMD EPYC), summing to 36 s.", "Together these used 3.1 vCPU-hours."]}}